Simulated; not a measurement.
{"formula": "LiTi3Cl8", "space_group": "Cm", "property": "one free layer's structure and bands, and the energy to peel it off the crystal", "method": {"name": "r²SCAN+U+rVV10 (U = 1.4 eV on Ti), with HSE06 for the gap that is marked so", "program": "dft", "known_error": "Layers with moments or a Hubbard U are all but untested against measurement, and in our tests of r²SCAN+rVV10 on others its exfoliation energies lay within the wide scatter of measurements for three crystals and 35% under the one measurement for a fourth, the gaps of 11 monolayers were on average a fifth narrower than tunnelling spectra give on a substrate (which itself narrows them), and the ionisation energies of three dichalcogenides were within 0.15 eV of the usual values on a substrate, so that with the narrow gaps their affinities came out 0.4 to 0.6 eV too large, while wide-gap BN's ionisation energy was 1.5 eV too small. Those tests were all without HSE06."}, "notes": ["Here k is in the reciprocal vectors of the layer's cell.", "The layer's gap and levels depend on the Hubbard U, and on the program: in our tests on three such layers, two programs' gaps differed by 0.03 to 0.5 eV.", "The layer's values leave out spin–orbit coupling.", "The free layer keeps the order of spins that it has within the crystal, though the crystal as a whole is antiferromagnetic, and no other was tried.", "The shortest contact between the crystal's layers is Cl–Cl.", "The layer was relaxed with about 14 Å of vacuum between its images, keeping its symmetry, and wasn't tested for distortions or unstable vibrations. Its cell is converged to about 0.3% by its stress, with any steps made between relaxations in fixed cells.", "The space group and the ground state are the bulk crystal's, as are the sizes of the errors in the later notes, though their warnings about the method hold for the layer too.", "The remaining notes are on the crystal's structure and ground state.", "In our tests on five chlorides and bromides, the gap in r²SCAN with a U was up to 1.5 eV too narrow.", "r²SCAN+U+rVV10 can choose the wrong magnetic order, or give one to a crystal that really has none."], "caution": "Some of these results are doubtful; see the notes after them.", "values": {"exfoliation_energy_meV_per_Å2": 12.3, "exfoliation_energy_meV_per_atom": 46, "layer_band_gap_eV": 0.22, "layer_gap_is_direct": true, "layer_least_direct_gap_within_one_spin_eV": 0.53, "layer_valence_top_at": "k = (0.5, 0)", "layer_conduction_bottom_at": "k = (0.5, 0)", "layer_band_gap_hse06_eV": 0.8, "layer_ionisation_energy_eV": 5.31, "layer_electron_affinity_eV": 5.08, "layer_magnetic_order": "ferrimagnetic", "layer_net_moment_μB_per_formula_unit": 1.0, "layer_thickness_between_outermost_nuclei_Å": 2.93, "layer_strain_when_freed_percent": 0.0, "layer_spacing_in_the_crystal_Å": 5.86, "shortest_contact_between_layers_Å": 3.63}, "structure": {"free_layer": {"layer_group_in_its_standard_setting": "cm11", "cell": {"a": 7.135, "b": 7.273, "gamma": 119.37}, "columns": ["element", "x", "y", "height_Å", "moment_within_its_sphere_μB"], "atoms": [["Li", 0.995, 0.9899, 0.005, 0.0], ["Ti", 0.0112, 0.4998, -0.026, -1.17], ["Ti", 0.4887, 0.4998, -0.026, -1.17], ["Ti", 0.5018, 0.0036, -0.008, 1.51], ["Cl", 0.1691, 0.3382, -1.466, 0.02], ["Cl", 0.6714, 0.3427, -1.441, 0.0], ["Cl", 0.1635, 0.8261, -1.39, 0.0], ["Cl", 0.6626, 0.8261, -1.39, 0.0], ["Cl", 0.8252, 0.6504, 1.346, 0.01], ["Cl", 0.3313, 0.1745, 1.352, 0.0], ["Cl", 0.8431, 0.1745, 1.352, 0.0], ["Cl", 0.3327, 0.6654, 1.466, 0.01]], "relaxed_in": "r²SCAN+U+rVV10 (U = 1.4 eV on Ti)"}, "bulk_crystal": {"cell": {"a": 12.676, "b": 7.135, "c": 7.208, "beta": 125.58}, "sites": [["Li", "2a", 0, 0, 0], ["Ti", "2a", 0.5081, 0, 0.0036], ["Ti", "4b", 0.2572, 0.2392, 0.0063], ["Cl", "2a", 0.2574, 0, 0.2512], ["Cl", "2a", 0.2561, 0, 0.753], ["Cl", "2a", 0.7582, 0, 0.2476], ["Cl", "2a", 0.7549, 0, 0.7714], ["Cl", "4b", 0.0168, 0.2441, 0.7719], ["Cl", "4b", 0.4971, 0.25, 0.2383]], "relaxed_in": "r²SCAN+U+rVV10 (U = 1.4 eV on Ti)", "starting_structure": "a guess, made by putting other elements into another crystal's structure, and relaxing or resizing it with learned potentials"}}, "ground_state": {"method": "r²SCAN+U+rVV10", "program": "dft", "energy_above_hull_meV_per_atom": 5, "magnetic_order": "antiferromagnetic", "kind_of_order_is_decided_in_this_method": false}, "notes_on_the_results": {"notes": ["The edges of the layer's gap belong to opposite spins.", "Where the edges lie is less sure than the gap, since other valleys may come close.", "In HSE06, by the DFT code, at the same positions and without spin–orbit coupling, the layer's gap is 0.80 eV. The crystal's gap in HSE06 is 0.78 eV.", "Its electrons with a Hubbard U keep the orbitals that they fill in the crystal.", "The remaining notes are on the crystal's structure and ground state.", "The crystal's relaxation moved far from the starting structure.", "The magnetic order is undecided, since the lowest states are too close to rank with confidence."]}, "run_times": {"this_property": ["r²SCAN+U+rVV10 single point, 9 runs (spin-polarised): from 23 s (12 atoms, 25 k-points, cell with vacuum) to 78 s (24 atoms, 100 k-points) on 16 vCPUs, summing to 8.1 min.", "r²SCAN+U+rVV10 relaxation in a fixed cell (12 atoms, 25 k-points, spin-polarised, cell with vacuum, 4 steps): 40 s on 16 vCPUs (Intel Xeon).", "r²SCAN+U+rVV10 single point with band energies, 2 runs (12 atoms, 25 k-points, spin-polarised, cell with vacuum): 58 s (bands at 75 k-points) and 62 s (bands at 80 k-points) on 16 vCPUs (AMD EPYC).", "HSE06 single point with band energies, 5 runs (spin-polarised): from 68 s (12 atoms, 9 k-points, bands at 7 k-points, cell with vacuum) to 3.1 min (12 atoms, 9 k-points, bands at 13 k-points, cell with vacuum) on 16 vCPUs, summing to 10 min.", "HSE06 single point with band energies (12 atoms, 9 k-points, bands at 7 k-points, spin-polarised, cell with vacuum): 55 s on 32 vCPUs (Intel Xeon).", "PBEsol+U single point, 4 runs (4 k-points, spin-polarised): from 9 s (24 atoms) to 12 s (12 atoms, cell with vacuum) on 4 vCPUs, summing to 43 s.", "PBEsol+U search for the lowest filling of the orbitals, 2 runs (4 k-points, spin-polarised, light settings): 2.2 min (12 atoms, cell with vacuum) and 2.9 min (24 atoms) on 4 vCPUs.", "Together these used 6.4 vCPU-hours."]}}